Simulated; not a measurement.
{"formula": "MgAl2O4", "space_group": "Cmcm", "property": "point defect", "of": {"defect": "Mg vacancy"}, "method": {"name": "r²SCAN supercell at one k-point, searched from several starting structures in PBEsol, corrected for its size, and set against HSE06's band edges", "program": "VASP 6.6.1, with our DFT code for the band edges and the permittivity, and pydefect 0.10.1 for the correction", "known_error": "This sort of defect wasn't checked systematically, but donors' levels deeper than 0.1 eV were 0.4 eV from measured ones on average, and anion vacancies' 0.6 eV; formation energies were 0.5 eV off for Schottky and Frenkel pairs, nearly all in halides, and a like calculation of neutral oxygen vacancies was 0.8 eV off."}, "notes": ["Charges from +2 to −2 were calculated, in a supercell of 112 atoms whose images lie 10.7 Å apart. There, at one mean-value k-point, away from Γ, VASP relaxed 32 defect structures with PBEsol, and then, with r²SCAN, the best at each charge that the defect held. A relaxation stops, often at its first step in the second functional, once it is predicted to gain under 4 meV more in the first or 8 meV in the second, and that gain is counted. One that runs out of steps may have up to 50 meV left. The size correction (after Kumagai and Oba) uses a static permittivity of 11.5 to 18.4 by axis.", "Only the nearest neighbours are listed, so longer bonds may be left out.", "The remaining notes are on the crystal's structure and ground state.", "The gap in r²SCAN is typically 20 to 30% too narrow, by our tests."], "caution": "Some of these results are doubtful; see the notes after them.", "values": {"stable_charges": null, "transition_levels": null, "formation_energy_with_fermi_level_at_valence_band_top_eV": null, "formation_energy_with_fermi_level_in_mid_gap_eV": null}, "structure": {"cell": {"a": 2.775, "b": 9.17, "c": 9.372}, "sites": [["Mg", "4c", 0, 0.1113, 0.25], ["Al", "8f", 0, 0.3656, 0.0731], ["O", "4a", 0, 0, 0], ["O", "4c", 0, 0.4518, 0.25], ["O", "8f", 0, 0.2699, 0.6101]], "relaxed_in": "r²SCAN", "starting_structure": "a calculated one from the Open Quantum Materials Database"}, "ground_state": {"method": "r²SCAN", "program": "our DFT code", "energy_above_hull_meV_per_atom": 97, "magnetic_order": "none"}, "notes_on_the_results": {"notes": ["The band edges are HSE06's, by our DFT code, 7.1 eV apart. Aligned by the mean electrostatic potential, HSE06's valence-band top lies 0.93 eV below r²SCAN's, and its conduction-band bottom 0.04 eV above r²SCAN's, whose gap is 6.15 eV with the supercell's settings. Unless it is said below, a deep level stays put while those edges move, so its depth changes by that edge's shift.", "The defect's levels aren't settled, since at a charge of +2 a run didn't finish or didn't settle.", "The study goes on without counting those runs of the defect, so none of the numbers below is settled. As the Fermi level rises through the gap, the defect's charge goes from +2 to +1, then −1, then −2. (+2/+1) lies 0.41 eV above the valence-band top and 6.71 eV below the conduction-band bottom. (+1/−1) lies 0.72 eV above the valence-band top and 6.40 eV below the conduction-band bottom. It takes more than one electron at once (negative U), and there the charge 0 lies 0.19 eV higher. (−1/−2) lies 1.87 eV above the valence-band top and 5.25 eV below the conduction-band bottom.", "At a charge of −2, its 6 nearest O (at first 2.02 to 2.20 Å away) move about 0.1 Å outwards. At a charge of −1, with one unpaired electron and 84% of the atoms' spin on two O, its 6 nearest O (at first 2.02 to 2.20 Å away) move about 0.05 Å outwards. At a charge of +1, with one unpaired electron and 85% of the atoms' spin on two O, its 6 nearest O (at first 2.02 to 2.20 Å away) move by up to 0.1 Å outwards and 0.2 Å inwards, and two O have formed a bond of 1.55 Å. At a charge of +2, one O atom nearby moves 2.6 Å, into the empty site, and then has 2 O at 1.48 Å.", "Formation energy, not settled: −0.57 eV with the Fermi level in mid-gap (2.83 eV at the valence-band top and −7.68 eV at the conduction-band bottom), under the conditions of growth that favour the defect most, with a chemical potential, counted from the element at 0 K, of −4.85 eV for Mg, in equilibrium with O₂ gas at 1000 K and 1 bar and solid MgO from the Materials Project. Under the conditions that favour it least, it costs 4.42 eV more. Where the energy is below zero, the defect would form until it had moved the Fermi level. These energies put the crystal 55 meV per atom above its competing phases of other formulas, so it is taken as level with them, which narrows the chemical potentials' range or fixes them.", "At a charge of −1 the defect can capture an electron from the conduction-band bottom, which frees 5.25 eV. Its luminescence isn't settled, since its levels aren't, so these numbers are only for information. The atoms then move, by 1.1 amu^½ Å in mass-weighted distance, and give 1.18 eV to phonons, so the emission peaks at 4.08 eV. Of that relaxation, 0.47 eV is the correction for the cell's size, mostly for the ions' polarisation beyond it. The motion and its forces are only those within the cell. By the forces that set off that motion, the phonons' mean energy is 79 meV, and so the Huang–Rhys factor is 15. That makes the band 0.72 eV wide at half its height in the cold, and 0.75 eV at 300 K. The two states' parabolas cross 3.5 eV up, which is the classical barrier to capture without light. Any error in HSE06's gap passes into these energies.", "At a charge of +2 at least one starting structure didn't settle, or rearranged the whole cell, and is left out. At a charge of 0 or above, the vacancy's holes can bond the anions around it in many ways. So further starting structures brought those anions together, or moved one towards the empty site. The most promising new structures, if any, were also relaxed in r²SCAN, and count where it finds them clearly lower. A still lower one isn't ruled out. (+1/−1) lies inside r²SCAN's own valence band, and is in the gap only if it really stays put while that edge moves to HSE06's.", "The remaining notes are on the crystal's structure and ground state.", "The crystal lies 97 meV per atom above another structure of this formula, a measured one (COD 9005807) in space group Fd-3m."]}, "run_times": {"this_property": ["Our DFT code, r²SCAN single point (14 atoms, 80 k-points): 6 s on 4 vCPUs (AMD EPYC).", "Our DFT code, HSE06 single point with band energies (14 atoms, 40 k-points, bands at 3 k-points): 22 s on 16 vCPUs (AMD EPYC).", "Our DFT code, r²SCAN single point with band energies (14 atoms, 225 k-points, bands at 4 k-points): 14 s on 4 vCPUs (Intel Xeon).", "Our DFT code, r²SCAN DFPT Γ-point phonons, permittivity and Born charges with their ground state (14 atoms, 80 k-points, further k-points of its own for the field's response): 14 s on 16 vCPUs (AMD EPYC).", "pydefect, finite-size charge corrections, 30 runs: 2 to 3 s each on 4 vCPUs, summing to 77 s.", "Its runs, timed or not, include those on the perfect crystal, and any on an element, but not those behind its hull of competing phases."]}}